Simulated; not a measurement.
{"material": "amorphous SiO₂/largely crystalline HfO₂ with an oxide layer of 50% W and 50% Yb, at 10.9×10¹⁴ cations/cm²", "family": "thinner and thicker dipole layers between amorphous silica and largely crystalline hafnia", "design": {"dopant": "Yb", "codopant": "W", "share": 50, "cations": 12}, "added_cations_1e14_per_cm2": {"W": 5.44, "Yb": 5.44}, "method": "Learned potentials made this structure. NEP89 quenched the two films, and PET-MAD relaxed them, and then, with every mass set to 25 u, melted the middle of the stack at 5000 K, held it at 3200 K for 4.5 ps, cooled it to 1400 K in 9 ps and then to 100 K, and relaxed it. r²SCAN in VASP at 420 eV (PAW, Γ point, dipole correction) then relaxed it for up to 12 steps, towards 0.12 eV/Å. Atoms tagged 0 stayed where the potentials put them, and those tagged 2 moved as one body. A threshold shift is the vacuum step of a blank, which is the same stack with a layer of HfO₂, less this stack's. The learned potential is poor for open 4f shells, so it melted Lu in place of Yb, and only the DFT relaxation tells the two apart. There Yb is trivalent, with its 4f electrons held in the core, so their levels are left out of the gap. Our DFT code has no PAW file of Eu, Gd or Yb with 4f in the core, so VASP calculated these cells. The undoped ones are our DFT code's. The blank's layer has as many cations as this one. What HSE06 adds to the blank is taken from a blank with eight. No cell was tested for whether bonds still join the silica to the hafnia.", "check_against_measurements": "At this dose the method failed its check. With La, Al and Y, mean shifts from the blank were 0.37 V off, where predicting no shift gives 0.29, though the three came out in the measured order. From the stack with no layer, which wasn't the check's zero, they were 0.20 V off. The measured values were interpolated or scaled from other doses, and the other elements and quantities are unchecked at this one. No measured shift was compared for W. No measured shift was compared for Yb.", "limits": "There is no silicon channel, gate metal or fixed charge, and the layer was put at the interface by hand. The potentials have no explicit long-range electrostatics. PET-MAD's energies favour large dipoles more than r²SCAN's do, so it probably exaggerates differences between layers. The slab's free faces can set its gap. The melt's height is fixed by an assumed volume for each oxide, which the added thickness mostly repeats.", "note": "This is one small glass. Its step scatters from glass to glass by 0.6 to 1.2 V, depending on the layer, so only the mean of many is a prediction. A state's shares are of its weight inside VASP's PAW spheres, and another division would give other shares.", "zero_of_the_shifts": "The blank only adds HfO₂ to HfO₂, which should shift nothing, yet its vacuum step lies 0.41 ± 0.05 V from that of the stack with no layer, for an unknown cause. So the zero of these shifts is unsure by about that much, and those from the blank were mostly more negative than the measured ones. This layer's mean shift is negative from the blank and positive from the stack with no layer, so the calculation doesn't show which way it moves a threshold.", "threshold_shift_of_all_cells_V": {"mean": -0.281, "standard_error": 0.092, "cells": 128, "mean_from_the_stack_with_no_layer": 0.129}, "r2SCAN": {"vacuum_step_hafnia_less_silica_eV": -2.772, "slab_gap_eV": 1.623, "highest_filled_state_shares": {"Si": 0.01, "O": 0.96, "Hf": 0.0, "W": 0.0, "Yb": 0.03}, "lowest_empty_state_shares": {"Si": 0.0, "O": 0.2, "Hf": 0.08, "W": 0.71, "Yb": 0.02}, "threshold_shift_V": 0.697, "largest_force_left_eV_per_angstrom": 0.66, "dopants": {"W": {"effective_coordination_number": 5.3, "oxygen_bond_angstrom": 1.901, "share_of_its_oxygens_on_Si": 0.13, "share_of_its_oxygens_on_Hf": 0.61}, "Yb": {"effective_coordination_number": 4.89, "oxygen_bond_angstrom": 2.163, "share_of_its_oxygens_on_Si": 0.45, "share_of_its_oxygens_on_Hf": 0.34}}, "Si_O_Si_bridges": 39, "oxygens_on_one_Si": 18, "O_O_bonds": 0}, "structure_from_the_learned_potentials": {"cell_angstrom": [10.5, 10.5, 32.0], "elements": "Si Si Si O O Si O Si O O O O O Si O Si O Si O O O Si O O Si O O O O O Si Si Si O Si Si O Si O O O O Si O Si O O O O O Si Si O O O Si Si O O O Si O O Si O O O O O O O O Hf O O O Hf O O O O O O O O O O O Hf Hf O O O O Hf O Hf Hf Hf Hf Hf O O O O Hf O Hf O Hf Hf O O O O Hf O O Hf O Hf Hf Hf O O Hf Hf O Hf Hf O O O O Hf O O O O O O O O O W O Yb O O Yb O O O O O W O O Yb W O O O O O W O O W Yb O O Yb O W O O Yb O O O O O", "tags": "100000100111101010100010000011111100110000011010001111111110111101101000122212212212222111111221112121211212122211211122211221112212212111221221111111111111111111111111111111111111111", "positions_angstrom": [[6.193, 3.772, 12.458], [4.351, 6.326, 8.965], [2.448, 8.462, 8.116], [2.838, 4.144, 6.276], [7.627, 9.33, 5.418], [5.653, 1.527, 7.865], [4.902, 0.996, 9.209], [7.677, 0.293, 6.112], [6.146, 0.677, 6.546], [5.71, 10.058, 13.006], [8.823, 7.461, 12.311], [3.964, 6.22, 10.55], [5.006, 6.919, 17.333], [7.079, 5.138, 6.218], [9.053, 1.142, 9.814], [1.261, 4.443, 6.526], [2.336, 4.091, 10.438], [0.442, 7.311, 6.466], [5.134, 9.406, 10.573], [1.574, 8.473, 6.732], [0.241, 3.421, 5.724], [9.214, 2.897, 6.041], [6.999, 5.273, 12.44], [8.537, 1.519, 5.382], [8.112, 7.9, 6.048], [5.745, 7.101, 8.806], [7.882, 7.853, 7.669], [10.353, 6.924, 7.917], [10.151, 3.776, 10.381], [7.878, 9.704, 11.477], [0.216, 7.4, 9.413], [9.292, 8.836, 11.482], [7.529, 6.614, 11.753], [0.689, 6.105, 10.222], [7.291, 6.694, 8.658], [4.309, 4.074, 6.954], [3.274, 9.827, 17.869], [6.3, 9.349, 11.716], [3.362, 9.729, 8.464], [4.557, 2.524, 7.267], [8.149, 4.062, 5.657], [8.451, 0.153, 7.53], [8.473, 1.536, 8.399], [9.526, 8.302, 9.984], [3.99, 10.331, 9.833], [7.405, 5.312, 7.81], [1.47, 8.41, 9.388], [3.285, 7.091, 8.03], [7.002, 2.208, 8.468], [9.685, 7.836, 5.614], [5.692, 7.173, 15.803], [1.259, 1.766, 13.849], [7.787, 6.391, 10.161], [7.236, 2.674, 12.03], [4.778, 3.032, 21.128], [2.281, 9.091, 18.948], [1.839, 9.866, 12.074], [0.162, 9.602, 11.922], [9.338, 3.803, 18.406], [4.376, 4.826, 8.389], [3.548, 4.734, 11.264], [6.256, 7.684, 11.991], [2.278, 2.9, 14.255], [0.874, 4.534, 9.776], [0.984, 4.418, 8.145], [2.718, 0.038, 10.819], [2.54, 8.492, 12.478], [9.368, 2.627, 7.639], [4.665, 6.614, 14.683], [7.318, 6.586, 5.484], [1.026, 5.926, 5.888], [5.529, 4.662, 6.029], [1.057, 9.857, 22.44], [3.788, 6.414, 24.796], [6.275, 1.167, 26.555], [3.788, 9.913, 24.798], [6.311, 2.9, 22.485], [6.318, 6.414, 24.598], [1.07, 6.41, 24.619], [7.665, 8.335, 22.552], [6.274, 4.665, 26.552], [3.476, 1.16, 26.616], [7.457, 0.074, 20.781], [8.715, 8.162, 26.618], [1.03, 4.66, 26.575], [6.275, 8.17, 26.548], [9.044, 2.907, 24.804], [9.907, 9.959, 21.138], [6.424, 9.953, 22.455], [8.482, 5.347, 16.926], [3.15, 7.748, 19.329], [0.026, 4.602, 22.921], [8.534, 10.441, 14.659], [6.317, 9.921, 24.594], [2.327, 6.411, 26.199], [5.594, 7.148, 20.789], [1.376, 6.23, 22.539], [9.177, 7.811, 21.277], [10.162, 1.158, 25.098], [3.305, 5.816, 17.918], [7.568, 9.912, 26.183], [5.116, 8.178, 22.991], [1.072, 9.912, 24.618], [7.936, 3.051, 21.346], [2.14, 4.826, 19.409], [2.326, 2.909, 26.198], [4.737, 0.8, 16.151], [10.159, 4.658, 25.101], [2.309, 8.234, 22.565], [7.568, 6.411, 26.185], [2.327, 9.911, 26.199], [9.044, 9.91, 24.802], [10.385, 8.119, 22.975], [0.805, 8.852, 18.428], [6.319, 2.91, 24.596], [1.175, 2.796, 22.459], [5.122, 1.205, 22.863], [10.297, 1.124, 22.937], [7.567, 2.908, 26.184], [3.475, 8.161, 26.615], [4.906, 4.663, 25.079], [6.487, 6.578, 22.524], [3.813, 8.183, 21.252], [1.072, 2.905, 24.616], [3.79, 2.912, 24.8], [6.318, 7.119, 18.964], [3.801, 1.185, 21.128], [7.726, 1.15, 22.869], [4.905, 8.165, 25.077], [4.907, 1.163, 25.078], [10.293, 2.636, 21.009], [1.031, 8.162, 26.576], [8.714, 4.658, 26.616], [7.436, 5.608, 18.603], [10.16, 8.161, 25.101], [8.123, 6.006, 21.546], [3.211, 6.19, 21.444], [6.776, 2.983, 18.876], [1.031, 1.163, 26.576], [8.717, 1.158, 26.617], [9.892, 6.36, 15.725], [9.045, 6.41, 24.806], [3.474, 4.662, 26.614], [4.533, 1.281, 19.075], [8.089, 2.478, 17.923], [3.555, 4.472, 16.67], [8.168, 9.946, 18.654], [0.598, 1.067, 15.263], [4.924, 3.89, 11.361], [3.76, 4.259, 14.608], [4.617, 5.138, 19.499], [6.882, 0.809, 17.465], [2.428, 2.69, 20.681], [7.91, 3.424, 16.361], [5.964, 9.201, 18.467], [8.915, 1.256, 21.383], [2.018, 0.466, 13.23], [5.551, 3.528, 13.907], [9.369, 4.596, 20.448], [4.968, 0.151, 17.789], [9.854, 6.491, 18.194], [8.878, 1.389, 19.483], [0.529, 8.91, 15.545], [1.856, 6.879, 16.954], [3.219, 5.33, 12.739], [0.15, 7.501, 16.909], [2.506, 4.344, 22.495], [9.343, 0.915, 17.196], [9.875, 10.352, 15.8], [6.344, 0.104, 14.849], [7.083, 6.344, 15.949], [10.476, 2.127, 13.005], [4.114, 7.275, 12.713], [0.169, 6.428, 20.944], [3.378, 4.431, 20.665], [5.967, 8.76, 15.655], [2.357, 9.889, 20.44], [9.184, 2.356, 11.44], [8.053, 8.06, 19.623], [4.883, 9.914, 21.096], [9.145, 8.88, 17.019], [2.346, 0.979, 22.559], [5.624, 4.746, 22.908]]}, "structure_after_r2SCAN": {"cell_angstrom": [10.5, 10.5, 32.0], "elements": "Si Si Si O O Si O Si O O O O O Si O Si O Si O O O Si O O Si O O O O O Si Si Si O Si Si O Si O O O O Si O Si O O O O O Si Si O O O Si Si O O O Si O O Si O O O O O O O O Hf O O O Hf O O O O O O O O O O O Hf Hf O O O O Hf O Hf Hf Hf Hf Hf O O O O Hf O Hf O Hf Hf O O O O Hf O O Hf O Hf Hf Hf O O Hf Hf O Hf Hf O O O O Hf O O O O O O O O O W O Yb O O Yb O O O O O W O O Yb W O O O O O W O O W Yb O O Yb O W O O Yb O O O O O", "tags": "100000100111101010100010000011111100110000011010001111111110111101101000122212212212222111111221112121211212122211211122211221112212212111221221111111111111111111111111111111111111111", "positions_angstrom": [[6.15, 3.822, 12.484], [4.351, 6.326, 8.965], [2.448, 8.462, 8.116], [2.838, 4.144, 6.276], [7.627, 9.33, 5.418], [5.653, 1.527, 7.865], [4.921, 0.972, 9.222], [7.677, 0.293, 6.112], [6.146, 0.677, 6.546], [5.703, 10.207, 12.978], [8.79, 7.511, 12.303], [3.954, 6.239, 10.562], [4.377, 7.884, 17.288], [7.079, 5.138, 6.218], [9.027, 1.157, 9.831], [1.261, 4.443, 6.526], [2.283, 4.154, 10.568], [0.442, 7.311, 6.466], [5.011, 9.386, 10.652], [1.574, 8.473, 6.732], [0.241, 3.421, 5.724], [9.214, 2.897, 6.041], [6.97, 5.29, 12.467], [8.537, 1.519, 5.382], [8.112, 7.9, 6.048], [5.745, 7.101, 8.806], [7.882, 7.853, 7.669], [10.353, 6.924, 7.917], [10.078, 3.833, 10.347], [7.822, 9.734, 11.413], [0.207, 7.417, 9.405], [9.241, 8.882, 11.438], [7.493, 6.658, 11.764], [0.678, 6.131, 10.224], [7.291, 6.694, 8.658], [4.309, 4.074, 6.954], [2.985, 10.465, 17.466], [6.259, 9.404, 11.726], [3.362, 9.729, 8.464], [4.557, 2.524, 7.267], [8.149, 4.062, 5.657], [8.451, 0.153, 7.53], [8.473, 1.536, 8.399], [9.497, 8.304, 9.964], [3.937, 10.357, 9.841], [7.405, 5.312, 7.81], [1.462, 8.428, 9.386], [3.285, 7.091, 8.03], [7.002, 2.208, 8.468], [9.685, 7.836, 5.614], [5.292, 8.357, 15.935], [1.188, 1.808, 13.816], [7.746, 6.39, 10.182], [7.127, 2.618, 12.185], [4.237, 3.785, 20.932], [1.905, 9.914, 18.579], [1.741, 9.937, 12.045], [0.078, 9.707, 11.861], [8.907, 4.626, 18.226], [4.376, 4.826, 8.389], [3.528, 4.804, 11.346], [6.241, 7.738, 12.008], [2.264, 2.93, 14.126], [0.848, 4.558, 9.78], [0.984, 4.418, 8.145], [2.663, 0.148, 10.827], [2.407, 8.53, 12.38], [9.368, 2.627, 7.639], [4.8, 7.564, 14.643], [7.318, 6.586, 5.484], [1.026, 5.926, 5.888], [5.529, 4.662, 6.029], [0.52, 10.656, 22.305], [3.289, 7.204, 24.638], [5.777, 1.958, 26.397], [3.29, 10.704, 24.64], [5.705, 3.682, 22.337], [5.819, 7.205, 24.441], [0.572, 7.2, 24.462], [7.085, 9.131, 22.446], [5.776, 5.456, 26.395], [2.977, 1.95, 26.458], [6.983, 0.849, 20.698], [8.216, 8.952, 26.461], [0.531, 5.451, 26.418], [5.776, 8.961, 26.391], [8.546, 3.697, 24.646], [9.449, 10.734, 20.996], [5.874, 10.75, 22.32], [8.071, 6.205, 16.992], [2.554, 8.494, 19.113], [-0.464, 5.41, 22.843], [8.097, 11.427, 14.556], [5.818, 10.711, 24.437], [1.828, 7.202, 26.041], [5.108, 7.972, 20.533], [0.851, 7.019, 22.366], [8.633, 8.599, 21.236], [9.664, 1.949, 24.941], [2.836, 6.572, 17.691], [7.069, 10.702, 26.025], [4.546, 8.947, 22.827], [0.573, 10.702, 24.46], [7.36, 3.853, 21.249], [1.624, 5.642, 19.179], [1.828, 3.7, 26.041], [4.382, 1.871, 15.921], [9.661, 5.449, 24.943], [1.756, 9.071, 22.214], [7.069, 7.202, 26.028], [1.828, 10.702, 26.042], [8.546, 10.7, 24.644], [9.883, 8.904, 22.871], [0.456, 9.744, 17.935], [5.821, 3.7, 24.438], [0.658, 3.599, 22.283], [4.564, 1.991, 22.711], [9.753, 1.939, 22.801], [7.069, 3.699, 26.027], [2.976, 8.952, 26.457], [4.408, 5.454, 24.922], [5.885, 7.377, 22.341], [3.309, 8.968, 20.95], [0.573, 3.696, 24.459], [3.292, 3.703, 24.642], [6.016, 7.948, 18.739], [3.257, 1.933, 20.817], [7.155, 1.967, 22.774], [4.406, 8.955, 24.919], [4.409, 1.954, 24.921], [9.725, 3.513, 20.915], [0.532, 8.953, 26.418], [8.215, 5.449, 26.459], [7.132, 6.34, 18.839], [9.662, 8.952, 24.943], [7.593, 6.82, 21.542], [2.711, 6.986, 21.27], [6.268, 3.828, 18.755], [0.533, 1.953, 26.418], [8.219, 1.948, 26.46], [9.316, 7.045, 15.598], [8.546, 7.201, 24.649], [2.975, 5.453, 26.456], [4.098, 1.882, 18.817], [7.564, 3.311, 17.767], [3.266, 5.224, 16.474], [7.776, 10.777, 18.584], [0.467, 1.493, 15.316], [4.894, 3.923, 11.413], [3.648, 4.203, 14.712], [4.111, 5.872, 19.295], [6.518, 1.66, 17.307], [1.882, 3.492, 20.485], [7.302, 4.404, 16.293], [5.666, 10.047, 18.373], [8.356, 2.118, 21.29], [1.904, 0.437, 13.315], [5.508, 3.452, 13.942], [8.718, 5.461, 20.258], [4.64, 0.884, 17.415], [9.442, 7.368, 18.053], [8.329, 2.263, 19.376], [-0.145, 9.498, 15.18], [1.398, 7.53, 16.646], [3.359, 5.422, 12.862], [-0.259, 8.261, 16.638], [1.957, 5.145, 22.3], [8.98, 1.805, 17.059], [9.401, 11.115, 15.728], [5.951, 1.223, 14.387], [6.703, 7.782, 16.662], [10.475, 2.168, 12.89], [4.076, 7.46, 12.665], [-0.401, 7.2, 20.837], [2.842, 5.227, 20.452], [5.293, 10.006, 15.812], [1.988, 10.782, 20.002], [9.123, 2.426, 11.421], [7.668, 8.878, 19.537], [4.359, 10.703, 20.979], [8.678, 9.742, 16.878], [1.788, 1.748, 22.284], [5.037, 5.535, 22.762]]}, "run_times": ["melt and quench of 2 cells with the learned potential PET-MAD, 64 runs (183 atoms): 2,363 to 5,221 s each on 4 vCPUs (AMD EPYC, Intel Xeon).", "r²SCAN relaxation in VASP, 128 runs (183 atoms): 1,918 to 6,652 s each on 16 vCPUs (AMD EPYC, Intel Xeon).", "HSE06 single point in VASP, 4 runs (183 atoms): 1,917 to 3,871 s each on 16 vCPUs (AMD EPYC)."]}